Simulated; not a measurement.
{"formula": "KThP3O10", "space_group": "P2_12_12_1", "property": "effective masses", "method": {"name": "r²SCAN without spin–orbit coupling or phonons, as the bare bands' conductivity masses, averaged over each edge's carriers at 300 K", "program": "The DFT code and BoltzTraP2 26.3.1"}, "notes": ["A carrier's mass is the harmonic mean over directions.", "The distance to the next band is the least at one k-point, among the states within 0.1 eV of the edge.", "A density-of-states mass gives the effective density of states at 300 K, and can lie under the conductivity mass where a band isn't parabolic.", "Values are capped at 50 mₑ. A heavier mass is only rough, and the interpolation's noise can make it far too light.", "In reality an actinide's 5f bands are much changed by spin–orbit coupling and by correlation, which are left out, so the figures for any edge that is made of them are only a rough guide.", "Coordinates of k are in the reciprocal axes of the conventional cell.", "The remaining notes are on the crystal's structure and ground state.", "The gap in r²SCAN is typically 20 to 30% too narrow, by our tests.", "With spin–orbit coupling a gap in r²SCAN is usually too narrow, so it needn't be nearer the real one than the gap without."], "caution": "Some of these results are doubtful; see the notes after them.", "values": {"electron_mass_mₑ": "over 50", "electron_masses_by_direction_mₑ": {"along c": "over 50", "along b": "over 50", "along a": "over 50"}, "electron_density_of_states_mass_mₑ": 35, "effective_density_of_conduction_states_at_300_K_per_cm3": 5.2e+21, "conduction_bottom_at": "zone-boundary point k = (0.5, 0, 0.5)", "distance_to_the_next_conduction_band_eV": 0.0, "hole_mass_mₑ": 9.5, "hole_masses_by_direction_mₑ": {"along b": 3.6, "along c": 43, "along a": "over 50"}, "hole_density_of_states_mass_mₑ": 14, "effective_density_of_valence_states_at_300_K_per_cm3": 1.3e+21, "valence_top_at": "near k = (0.25, 0, 0.22)", "distance_to_the_next_valence_band_eV": 0.0}, "structure": {"cell": {"a": 8.25, "b": 10.064, "c": 10.21}, "sites": [["K", "4a", 0.1576, 0.0142, 0.0806], ["Th", "4a", 0.1119, 0.4973, 0.0982], ["P", "4a", 0.0239, 0.6214, 0.759], ["P", "4a", 0.2003, 0.2675, 0.3738], ["P", "4a", 0.2284, 0.7487, 0.3663], ["O", "4a", 0.0113, 0.5336, 0.8775], ["O", "4a", 0.0927, 0.5583, 0.638], ["O", "4a", 0.1022, 0.3667, 0.295], ["O", "4a", 0.1222, 0.8631, 0.408], ["O", "4a", 0.1314, 0.1287, 0.3759], ["O", "4a", 0.1289, 0.7501, 0.795], ["O", "4a", 0.1492, 0.1807, 0.7618], ["O", "4a", 0.1468, 0.6403, 0.2889], ["O", "4a", 0.1714, 0.2995, 0.9809], ["O", "4a", 0.2448, 0.3192, 0.5087]], "relaxed_in": "r²SCAN", "starting_structure": "a calculated one from the Materials Project"}, "ground_state": {"method": "r²SCAN", "program": "dft", "energy_above_hull_meV_per_atom": 0, "magnetic_order": "none"}, "notes_on_the_results": {"notes": ["The conduction band comes within 0.02 eV of its bottom at a point near k = (0.25, 0, 0.22) too.", "Electrons, whose edge lies at the zone-boundary point k = (0.5, 0, 0.5): 54 mₑ along c, 140 along b and 230 along a, with a harmonic mean of 100. Their band comes within 0.02 eV of that edge at a point near k = (0.25, 0, 0.22), where the gap counts as direct. Their density-of-states mass, with all bands and valleys, is 35.2 mₑ. Two bands meet at the edge, to within 5 meV.", "Holes, whose edge lies at a point near k = (0.25, 0, 0.22): 3.56 mₑ along b, 42.9 along c and 79 along a, with a harmonic mean of 9.46. Their density-of-states mass, with all bands and valleys, is 13.8 mₑ. At the edge's own wavevector, the next band lies 0.01 eV lower. Among the states within 0.1 eV of the edge, that vertical distance falls to zero.", "HSE06 puts the conduction bottom at Γ, so the electrons' masses may differ from these.", "HSE06 puts the valence top at Γ, so the holes' masses may differ from these.", "The remaining notes are on the crystal's structure and ground state.", "The ground state's band edges weren't searched for again with spin–orbit coupling, so its gap with that may be too wide."], "on_the_method": {"known_error": "We have no test on bands as narrow as its electrons' and holes', whose masses depend strongly on the functional, and whose real carriers often hop as small polarons."}}, "run_times": {"this_property": ["r²SCAN single point with band energies, 6 runs (60 atoms, 3×3×3 k-mesh): from 18 s (bands at 2 k-points) to 4.5 min (bands at 320 k-points) on 16 vCPUs (AMD EPYC), summing to 14 min.", "BoltzTraP2, band interpolation and Boltzmann transport (60 atoms, 40 bands, 240 irreducible k-points): 7 s on 4 vCPUs (AMD EPYC).", "Together these used 3.8 vCPU-hours."]}}